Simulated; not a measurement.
{"formula": "CsErZnTe3", "space_group": "Cmcm", "property": "relaxed structure and ground state", "method": {"name": "vdW-DF3-opt2", "program": "VASP 6.6.1", "in_general": "The crystal is relaxed with density functional theory in VASP, a plane-wave PAW code, using vdW-DF3-opt2, a nonlocal van der Waals functional, with spin. DFT starts from a learned potential's guess (PET-MAD or PET-OMat) where that lies near the starting structure, and from the starting structure too where the guess goes far. A few collinear magnetic orders are tried wherever a moment survives, and the relaxation keeps the starting symmetry unless such an order lowers it. All this is at 0 K, for perfectly ordered crystals, without zero-point energy, spin–orbit coupling or a Hubbard U. VASP gives the energies, forces and stresses, and our own optimiser moves the atoms and the cell, with the stress corrected for the finite cutoff.", "caveats": ["Holding 4f in the core can leave false steps in formation energy against La and Lu, which keep it in the valence. We haven't measured them in vdW-DF3-opt2. A frozen 4f shell overstates the lanthanides' contraction. In our r²SCAN tests against measured cells, insulators' volumes were typically 2% too large with Pr or Nd and 1 to 2% too small with Dy to Tm, against 0.5% too large with Y, La or Lu.", "Spin–orbit coupling, which is left out, may narrow this gap. In our tests on 257 tellurides, pooled over methods from PBE and r²SCAN to hybrids and G₀W₀, it took 0.2 eV off the gap in the median, and up to 0.6.", "Our PAW files hold the 4f electrons of Er in the core, as those of a trivalent ion, so its 4f moments and levels are left out unless a method treats that shell by name."]}, "notes": ["Er is calculated as trivalent, with its 4f electrons held in the core, so their moment and levels are left out.", "Holding 4f in the core can leave false steps in formation energy against La and Lu, which keep it in the valence. We haven't measured them in vdW-DF3-opt2. A frozen 4f shell overstates the lanthanides' contraction. In our r²SCAN tests against measured cells, insulators' volumes were typically 2% too large with Pr or Nd and 1 to 2% too small with Dy to Tm, against 0.5% too large with Y, La or Lu."], "structure": {"cell": {"a": 4.35, "b": 16.647, "c": 11.509}, "sites": [["Cs", "4c", 0, 0.2541, 0.25], ["Er", "4a", 0, 0, 0], ["Zn", "4c", 0, 0.5405, 0.25], ["Te", "4c", 0, 0.9401, 0.25], ["Te", "8f", 0, 0.3764, 0.5538]], "relaxed_in": "vdW-DF3-opt2", "starting_structure": "a measured one from the Crystallography Open Database", "before_relaxation": {"space_group": "Cmcm", "cell": {"a": 4.36, "b": 16.706, "c": 11.534}, "sites": [["Cs", "4c", 0, 0.2552, 0.25], ["Er", "4a", 0, 0, 0], ["Zn", "4c", 0, 0.5398, 0.25], ["Te", "4c", 0, 0.9412, 0.25], ["Te", "8f", 0, 0.3779, 0.5552]]}}, "values": {"volume_Å3_per_atom": 34.73, "density_g_per_cm3": 5.96, "formation_energy_eV_per_atom": -1.095, "band_gap_eV": 1.26, "least_direct_gap_eV": 1.26, "magnetic_order_without_4f_moments": "none"}, "measured": ["Measured at 153 K: a = 4.360 Å, b = 16.706 Å and c = 11.534 Å (Yao et al., Inorganic Chemistry, 2004; COD 4312036). The relaxed volume is 0.8% smaller. In the measured cell, the relaxed fractional coordinates put every atom within 0.03 Å of its measured place."], "notes_on_the_results": {"notes": ["Relaxed CsErZnTe₃: space group Cmcm, 12 atoms in the primitive cell, 34.73 Å³ per atom, 5.96 g/cm³", "Neighbours: Cs has 8 Te (2 at 3.78, 4 at 3.81 and 2 at 4.05 Å). Er has 6 Te (2 at 3.05 and 4 at 3.06 Å) [ErTe₆ octahedron]. Zn has 4 Te (2 at 2.65 and 2 at 2.74 Å) [ZnTe₄ tetrahedron, angles 105 to 117°]. Te1 has 2 Zn at 2.74 Å (105° apart), 2 Er at 3.05 Å and 2 Cs at 3.78 Å. Te2 has 1 Zn at 2.65 Å, 2 Er at 3.06 Å and 3 Cs (2 at 3.81 and 1 at 4.05 Å). The shortest Er–Zn distance is 3.67 Å.", "Formation energy: −1.095 eV per atom, from bcc Cs (space group Im-3m), hcp Er (space group P6_3/mmc), hcp Zn (space group P6_3/mmc) and trigonal Te (space group P3_121).", "Magnetism: no moments survive from a start with parallel spins. Er's 4f moment is left out, since its 4f electrons are held in the core.", "Band gap (vdW-DF3-opt2): 1.26 eV, direct, at Γ. Spin–orbit coupling, which is left out, may narrow this gap. In our tests on 257 tellurides, pooled over methods from PBE and r²SCAN to hybrids and G₀W₀, it took 0.2 eV off the gap in the median, and up to 0.6."]}, "run_times": {"this_calculation": ["VASP, vdW-DF3-opt2 single point, 2 runs (12 atoms): 73 s (16 k-points, spin-polarised, light settings) and 99 s (81 k-points) on 16 vCPUs.", "The learned potential PET-OMat, finite-difference Hessian to precondition DFT's relaxation, 2 runs (12 atoms): 10 to 12 s each on 4 vCPUs (Intel Xeon).", "VASP, vdW-DF3-opt2 relaxation, 2 runs (12 atoms): 3.5 min (16 k-points, 5 steps) and 3.8 min (81 k-points, 3 steps) on 16 vCPUs (Intel Xeon).", "VASP, vdW-DF3-opt2 single point with band energies (12 atoms, 24 k-points, bands at 57 k-points): 2.9 min on 16 vCPUs (Intel Xeon).", "Together these used 3.5 vCPU-hours."]}}